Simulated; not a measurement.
{"formula": "Ra3MnO5", "space_group": "I4/mcm", "property": "relaxed structure and formation energy", "method": {"name": "r²SCAN+U (U = 1.7 eV on Mn)", "program": "dft", "known_error": "On oxides and halides with a U in our tests, it missed measured formation enthalpies by 0.03 eV per atom and volumes by 1% on average."}, "notes": ["DFT took every step of the relaxation. No distortion of lower symmetry was looked for, except any that an order of spins or orbitals brings, so the crystal may be unstable against one.", "The values with spin–orbit coupling rest on a further run, with no atom moved and the spins started along c. All the others leave it out.", "The hull is built from a list of measured and predicted phases of these elements, in the same method. Most of those were relaxed by a learned potential and then loosely by DFT, which in a few left the potential's cell as it was.", "The energies of the metals with a U, and of O₂, F₂ and Cl₂, each have a shift that is fitted to measured formation enthalpies.", "A label such as Ra1 counts that element's sites, in the structure's order.", "The formation energy is relative to bcc Ra, Mn's fitted energy and O₂'s fitted energy.", "Our list of phases has no other structure of this formula, so none was compared.", "Nearly all the compounds of Ra from which the hull is built are copies of like elements' compounds, so a missing competing phase is likelier than usual.", "Radium has no stable isotope, so this crystal is radioactive.", "In our tests on oxides, the gap in r²SCAN with a U missed measured ones by 0.5 eV on average, and was about as often too wide as too narrow.", "r²SCAN+U can choose the wrong magnetic order, or give one to a crystal that really has none."], "caution": "Some of these results are doubtful; see the notes after them.", "structure": {"cell": {"a": 7.462, "c": 12.147}, "sites": [["Ra", "4a", 0, 0, 0.25], ["Ra", "8h", 0.179, 0.679, 0], ["Mn", "4b", 0, 0.5, 0.25], ["O", "4c", 0, 0, 0], ["O", "16l", 0.1271, 0.6271, 0.3463]], "relaxed_in": "r²SCAN+U (U = 1.7 eV on Mn)", "before_relaxation": {"source": "a guess, made by putting other elements into another crystal's structure, with its cell estimated from like compounds, by learned potentials and a fit to DFT's volumes", "space_group": "I4/mcm", "cell": {"a": 7.653, "c": 11.684}, "sites": [["Ra", "4a", 0, 0, 0.25], ["Ra", "8h", 0.177, 0.677, 0], ["Mn", "4b", 0, 0.5, 0.25], ["O", "4c", 0, 0, 0], ["O", "16l", 0.1304, 0.6304, 0.3482]]}}, "values": {"formation_energy_eV_per_atom": -2.511, "energy_above_hull_meV_per_atom": 34, "band_gap_eV": 1.3, "gap_is_direct": false, "least_direct_gap_eV": 1.37, "density_g_per_cm3": 7.98, "volume_Å3_per_atom": 18.79, "magnetic_order": "antiferromagnetic", "kind_of_order_is_decided_in_this_method": true, "net_moment_μB_per_formula_unit": 0.0, "formation_energy_with_spin_orbit_eV_per_atom": -2.512, "band_gap_with_spin_orbit_eV": 1.29, "dimensions_of_bonding": 3, "is_polar": false, "nearest_neighbours_Å": {"Mn–O": 1.78, "Ra–O": 2.74}, "neighbours": {"Ra1": "10 O (2 at 3.04 and 8 at 3.16 Å)", "Ra2": "8 O (2 at 2.74, 2 at 2.77 and 4 at 2.98 Å)", "Mn": "4 O at 1.78 Å [MnO₄ tetrahedron, angles 98 to 116°]", "O1": "6 Ra (4 at 2.74 and 2 at 3.04 Å)", "O2": "1 Mn at 1.78 Å and 5 Ra (1 at 2.77, 2 at 2.98 and 2 at 3.16 Å)"}, "shortest_distances_of_other_pairs_Å": {"Ra–Mn": 3.58, "Ra–Ra": 3.78}, "lowest_mixture_of_other_formulas": [{"formula": "Ra4Mn3O10", "space_group": "Cmce", "share_of_atoms": 0.63, "formation_energy_eV_per_atom": -2.513, "structure_is_by_analogy": true}, {"formula": "RaO", "space_group": "Fm-3m", "share_of_atoms": 0.37, "formation_energy_eV_per_atom": -2.601, "structure_is_by_analogy": true}], "energy_above_that_mixture_meV_per_atom": 34}, "notes_on_the_results": {"notes": ["Through its 10 O, Ra1 shares faces with 8 Ra, edges with 4 Ra and 4 Mn, and corners with 10 Ra. Through its 8 O, Ra2 shares faces with 9 Ra, edges with 2 Mn, and corners with 6 Ra and 2 Mn. Through its 4 O, Mn shares edges with 8 Ra, and corners with 4 Ra.", "The relaxed crystal is itself among the listed phases, one built by analogy with a form of Ba₃MnO₅.", "Occupations of the d shells' natural orbitals, out of 1 for each spin, with U = 1.7 eV on Mn: Mn, majority 0.99 × 2, 0.98, 0.49 × 2 and minority 0.31 × 2, 0.22, 0.19, 0.16.", "The electrons with a U may settle in several states, and this is the lowest that a search found in this cell.", "The band gap is indirect, from Γ to the zone-boundary point k = (0.5, 0.5, 0). The least direct gap lies at a point near k = (0.16, 0.11, 0). Here k is in the reciprocal axes of the conventional cell."]}, "run_times": {"relaxation_and_ground_state": ["r²SCAN+U single point, 12 runs: from 7 s (18 atoms, 16 k-points, light settings) to 48 s (18 atoms, 3×3×3 k-mesh, spin-polarised) on 4 vCPUs (Intel Xeon), summing to 6.2 min.", "r²SCAN+U single point, 3 runs (spin-polarised): from 29 s (18 atoms, 5×5×5 k-mesh) to 35 s (36 atoms, 16 k-points, light settings) on 16 vCPUs (Intel Xeon), summing to 98 s.", "r²SCAN+U search for the lowest filling of the orbitals, 2 runs (18 atoms, 2×2×2 k-mesh, spin-polarised, light settings): 21 to 38 s each on 4 vCPUs (Intel Xeon).", "r²SCAN+U relaxation (18 atoms, 75 k-points, spin-polarised, 6 steps): 2.1 min on 16 vCPUs (Intel Xeon).", "r²SCAN+U single point with band energies, 3 runs (18 atoms, 5×5×5 k-mesh, spin-polarised): from 50 s (bands at 42 k-points) to 69 s (bands at 23 k-points) on 16 vCPUs, summing to 2.9 min.", "r²SCAN+U single point with band energies (18 atoms, 16 k-points, bands at 10 k-points, spin-polarised): 85 s on 4 vCPUs (Intel Xeon).", "r²SCAN+U+SOC single point with band energies (18 atoms, 16 k-points, bands at 10 k-points): 2.4 min on 16 vCPUs (Intel Xeon).", "Together these used 3.0 vCPU-hours."]}}